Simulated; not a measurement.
{"formula": "Rb2AuSbS4", "space_group": "Pbcm", "property": "band gap", "method": {"name": "HSE06, without phonons or spin–orbit coupling, but for the values that name the coupling", "program": "dft", "known_error": "In our tests on 150 semiconductors to which it gave 1 to 4 eV, HSE06 missed the measured gap by 0.3 eV on average, and was up to about 1 eV too narrow in ionic ones."}, "notes": ["The change that spin–orbit coupling makes to the gap is from HSE06 made self-consistent with it.", "Coordinates of k are in the reciprocal axes of the conventional cell."], "values": {"band_gap_eV": 2.41, "gap_type": "indirect", "valence_top_at": "Γ", "conduction_bottom_at": "zone-boundary point k = (0.5, 0, 0)", "least_direct_gap_eV": 2.48, "least_direct_gap_at": "zone-boundary point k = (0.5, 0, 0)", "band_gap_with_spin_orbit_eV": 2.37, "least_direct_gap_with_spin_orbit_eV": 2.45}, "structure": {"cell": {"a": 6.699, "b": 20.055, "c": 7.159}, "sites": [["Rb", "4d", 0.0959, 0.17, 0.25], ["Rb", "4d", 0.3014, 0.488, 0.25], ["Au", "4c", 0.6019, 0.25, 0], ["Sb", "4d", 0.2058, 0.8902, 0.25], ["S", "4d", 0.0997, 0.3373, 0.25], ["S", "4d", 0.1962, 0.0058, 0.25], ["S", "8e", 0.3957, 0.636, 0.0214]], "relaxed_in": "r²SCAN+rVV10", "starting_structure": "a calculated one from the Materials Project"}, "ground_state": {"method": "r²SCAN+rVV10", "program": "dft", "energy_above_hull_meV_per_atom": 10, "band_gap_eV": 1.74, "band_gap_with_spin_orbit_eV": 1.7, "magnetic_order": "none"}, "run_times": {"this_property": ["HSE06 single point with band energies, 2 runs (32 atoms, 9 k-points): 26 s (bands at 1 k-point) and 39 s (bands at 8 k-points) on 32 vCPUs (AMD EPYC).", "HSE06+SOC single point with band energies (32 atoms, 9 k-points, bands at 1 k-point): 2.1 min on 32 vCPUs (AMD EPYC).", "Together these used 1.7 vCPU-hours."]}}